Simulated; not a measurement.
{"title": "On LaCl₃(10-10), one La atom takes 2 SMe₂", "sort": "ligand addition", "process": "A model of a step in thermal atomic layer etching. Materials and reagents are varied systematically, so this pair needn't be a known or workable etch.", "surface": "LaCl₃(10-10). The reacting atom is one of the top La atoms, chosen for its low coordination. It starts with 8 Cl as neighbours, of which no Cl is terminal.", "notation": "Each energy is that of its equation's right side less the left, so it's negative where energy is released. What isn't in square brackets is a gas. SMe₂ is dimethyl sulfide.", "series": [{"series": "On chlorides, heavier halides and chlorinated surfaces, a metal atom takes 2 SMe₂", "what_changes": "the surface", "here": "LaCl₃(10-10)"}, {"series": "On LaCl₃(10-10), one La atom takes 2 of a neutral base", "what_changes": "the ligand", "here": "SMe₂"}, {"series": "On LaCl₃(10-10), one La atom takes one SMe₂ after another", "what_changes": "their number", "here": 2}], "method": {"slab": "The slab was cut from the crystal, at r²SCAN+rVV10's lattice, as a stoichiometric and nonpolar one whose ending the learned potential PET-MAD chose. Both its sides were relaxed in r²SCAN+rVV10 before its lowest atoms were held. For this record DFT relaxed all but the 24 held atoms of the slab's 96 (La₂₄Cl₇₂), in a periodic cell of 14.92 by 15.09 Å at 60° (1.96 nm²) that is 32.5 Å high.", "dft": "Plane-wave PAW DFT in our DFT code, with a cutoff of 570 eV (around which the plane waves fade out), the Γ point alone, Gaussian smearing of 0.02 eV and a dipole correction. Each gas is one molecule in a box, at the same cutoff. Structures were converged on r²SCAN+rVV10's own forces, to 0.03 eV/Å unless a doubt says otherwise, by our optimiser, in which a learned potential only chooses the next point. Each energy is then a single point with a search for lower electronic states, magnetic ones included. The values in HSE06-D3(BJ), rev-vdW-DF2, RPBE and ωB97M-V are such single points on r²SCAN+rVV10's structures, and not those methods' own minima or saddles. RPBE has no dispersion term, so can put a state that dispersion binds, as it does a large adsorbed molecule, far too high.", "search": "Each changed surface was searched with the potential PET-MAD-S 1.6, learned from r²SCAN without spin, with D3(BJ) added, in 144 to 480 relaxations from random starts, short hot dynamics, ligands placed anew and hops of anions. Only forms in which every ligand is whole and bonded to the reacting atom, and no other metal atom has moved by over 1.6 Å, were counted. Those counts include a deeper search, from new starts and with more moves of anions, for the surface without its La atom and 3 Cl. The vacancy was also searched without the limit on moves, which gained 0.1 eV at most. Molecules' shapes and spins were searched with the learned potential OrbMol-v2. DFT relaxed the lowest one or few of each, and its own lowest is given. A lower form may exist.", "crystal": "The bulk crystal is LaCl₃ in the space group P6_3/m, relaxed in r²SCAN+rVV10, with a 4×4×5 mesh of k-points."}, "known_errors": ["This sort of step hasn't been checked against measurements on surfaces.", "A search with twice the effort and another seed led DFT to a form of one of the changed surfaces over 0.1 eV lower in 11 of 46 repeated cases (by up to 1.33 eV). Those repeats were made without any deeper search. On halides, slabs with 1.5 to 2.1 times the atoms changed 12 cases' energies by 0.076 eV on average (2.1% of their mean size), and by at most 0.22. VASP, on the same structures and where it found the same total moments, changed 26 cases' energies by 0.035 eV on average (1.3% of their mean size), and by at most 0.18. A finer k-mesh changed 24 cases' energies by 0.007 eV on average (0.2% of their mean size), and by at most 0.08.", "With two or more ligands on the atom, one search alone can miss a far lower form. ", "Molecules and crystals passed our check of the changes between like cases, against measured or tabulated enthalpies, which include the vibrations that these energies lack. r²SCAN+rVV10's mean errors, with their shares of the enthalpies' mean size, were 0.17 eV (5%) for 19 sublimations of halides, 0.10 eV (9%) for 13 gaseous dimers and adducts, 0.31 eV (33%) for 9 gas reactions that each exchange two to four F for Cl (half of it from InF₃ alone) and 0.33 eV (35%) for 4 reactions that form gaseous acetylacetonates. In the first two groups its values mostly lie above the enthalpies. On r²SCAN+rVV10's structures the four shares were 4, 8, 50 and 52% in HSE06-D3(BJ); 11, 10, 39 and 46% in rev-vdW-DF2; 43, 42, 41 and 53% in RPBE; 4, 5, 35 and 24% in ωB97M-V.", "Energies are electronic ones, extrapolated to no smearing, with no zero-point, thermal or entropy terms and no spin–orbit coupling. They hold for this slab and coverage, and the slab's size wasn't varied for this case.", "These are differences between minima. No barrier was calculated, nor any decomposition of the ligands, and each gas is the one written molecule, though some would condense or form larger ones."], "values": [{"quantity": "energy for the atom to leave as its plain halide", "definition": "[the starting surface] → [the surface without its La atom and 3 Cl] + LaCl₃", "eV": {"r²SCAN+rVV10": 4.93, "HSE06-D3(BJ)": 5.1, "rev-vdW-DF2": 4.51, "RPBE": 2.21, "ωB97M-V": 5.44}, "agreement": "The 4 methods with dispersion agree on the sign, and span 0.93 eV, or 19% of r²SCAN+rVV10's value. RPBE, without dispersion, has the same sign as r²SCAN+rVV10."}, {"quantity": "energy of the whole removal from this site", "definition": "[the starting surface] + 2 SMe₂ → [the surface without its La atom and 3 Cl] + LaCl₃(SMe₂)₂", "eV": {"r²SCAN+rVV10": 2.92, "HSE06-D3(BJ)": 3.04, "rev-vdW-DF2": 2.62, "RPBE": 0.98, "ωB97M-V": 3.42}, "agreement": "The 4 methods with dispersion agree on the sign, and span 0.80 eV, or 27% of r²SCAN+rVV10's value. RPBE, without dispersion, has the same sign as r²SCAN+rVV10."}, {"quantity": "energy of the whole removal from the bulk crystal", "definition": "[one La atom's share of the bulk crystal] + 2 SMe₂ → LaCl₃(SMe₂)₂", "eV": {"r²SCAN+rVV10": 1.48, "HSE06-D3(BJ)": 1.6, "rev-vdW-DF2": 1.3, "RPBE": 0.27, "ωB97M-V": 1.77}, "agreement": "The 4 methods with dispersion agree on the sign, and span 0.47 eV, or 32% of r²SCAN+rVV10's value. RPBE, without dispersion, has the same sign as r²SCAN+rVV10."}], "notes": ["In 144 relaxations, from the site as it was prepared, the potential found no minimum for the La atom with 2 SMe₂ on it, or for a state on the way to it. Most often a ligand was no longer bonded to the reacting atom. So the values that need it aren't given."], "states": {"about": "All of these are r²SCAN+rVV10's, unless a key names another method. An atom's number is its place in the cell, and a bonded neighbour is any atom within about 1.3 times the sum of the covalent radii. A slab's gap and edges are those of the whole thin slab at its k-points, surface states and underside included, so they aren't the material's own. Where a molecule has no bound empty level, its LUMO is a state of its box. The dipole is the whole cell's, and is positive where its positive end is on top. Numbers differ from state to state. Positions are those of the reacting atom, its ligands and their bonded neighbours, or of the atoms around a vacancy, with the vacuum along +z.", "each": [{"state": "the starting surface", "formula": "La₂₄Cl₇₂", "bonded_neighbours_Å": {"La22": "8 Cl at 2.87 to 3.00"}, "bonds_that_tie_it_to_the_surface_Å": {"La22": [2.87, 2.87, 2.89, 2.93, 2.95, 2.95, 3.0, 3.0]}, "bader_charges_e": {"La22": 2.14}, "gap_eV": {"r²SCAN+rVV10": 4.34, "HSE06-D3(BJ)": 5.71}, "band_edges_from_the_vacuum_eV": {"r²SCAN+rVV10": {"highest_filled": -8.01, "lowest_empty": -3.68}, "HSE06-D3(BJ)": {"highest_filled": -8.57, "lowest_empty": -2.87}}, "dipole_e_Å": -0.01, "positions_Å": "La22 11.19 1.09 16.20; Cl56 10.42 -1.09 14.37; Cl57 13.23 -1.09 16.48; Cl65 12.98 1.09 13.88; Cl75 10.42 3.28 14.37; Cl76 13.23 3.28 16.48; Cl77 8.31 1.09 15.90; Cl85 10.32 -1.09 17.85; Cl89 10.31 3.28 17.85"}, {"state": "the surface with 1 SMe₂ on its La atom", "formula": "La₂₄C₂H₆SCl₇₂", "other_starts_relaxed_by_dft_lie_higher_by_eV": [0.0, 0.06], "bonded_neighbours_Å": {"La22": "8 Cl at 2.92 to 3.04, S97 3.09"}, "bonds_that_tie_it_to_the_surface_Å": {"La22": [2.92, 2.92, 2.94, 2.99, 3.01, 3.01, 3.04, 3.04]}, "ligands'_bonds_to_metal_atoms_Å": ["SMe₂: S97–La22 3.09"], "rise_from_its_starting_place_Å": 0.18, "bader_charges_e": {"La22": 2.12, "S97": -0.05, "sum over the ligands": 0.09}, "gap_eV": {"r²SCAN+rVV10": 3.3, "HSE06-D3(BJ)": 4.67}, "dipole_e_Å": 0.4}, {"state": "SMe₂", "formula": "C₂H₆S", "bader_charges_e": {"S1": 0.01}}, {"state": "the surface without its La atom and 3 Cl", "formula": "La₂₃Cl₆₉", "other_starts_relaxed_by_dft_lie_higher_by_eV": [0.01, 0.19, 0.56], "bonded_neighbours_Å": {"Cl55": "La13 2.77, La14 2.88", "Cl73": "La21 2.77, La20 2.88", "Cl63": "La17 2.80, La16 2.80", "Cl85": "La20 2.76, La16 2.98", "Cl81": "La14 2.76, La17 2.98", "La14": "Cl81 2.76, Cl54 2.85, Cl55 2.88, Cl59 2.89, Cl82 2.90, Cl56 2.90, Cl76 2.94", "La20": "Cl85 2.76, Cl61 2.85, Cl73 2.88, Cl84 2.89, Cl68 2.89, Cl70 2.90, Cl69 2.93", "La16": "9 Cl at 2.80 to 3.09"}, "gap_eV": {"r²SCAN+rVV10": 4.16, "HSE06-D3(BJ)": 5.48}, "dipole_e_Å": 0.16, "positions_Å": "La14 18.58 9.74 15.98; La16 22.20 16.32 14.21; La20 18.58 18.67 15.98; Cl55 17.50 12.23 15.02; Cl63 20.38 14.20 14.05; Cl73 17.50 16.18 15.02; Cl81 20.50 11.62 16.61; Cl85 20.50 16.79 16.61"}, {"state": "LaCl₃(SMe₂)₂", "formula": "LaC₄H₁₂S₂Cl₃", "other_starts_relaxed_by_dft_lie_higher_by_eV": [0.09], "bonded_neighbours_Å": {"La1": "Cl4 2.62, Cl3 2.64, Cl2 2.66, S14 3.05, S5 3.05"}, "bader_charges_e": {"La1": 2.03, "Cl2": -0.73, "Cl3": -0.72, "Cl4": -0.73, "S5": -0.07, "S14": -0.07}, "homo_lumo_gap_eV": {"r²SCAN+rVV10": 4.66, "HSE06-D3(BJ)": 5.72}, "positions_Å": "La1 10.66 8.94 8.28; Cl2 10.19 10.71 10.21; Cl3 11.94 9.88 6.18; Cl4 9.79 6.50 8.64; S5 13.45 8.79 9.53; C6 13.13 8.68 11.31; C7 13.90 10.53 9.38; H8 12.37 9.40 11.60; H9 14.06 8.85 11.85; H10 12.78 7.67 11.51; H11 14.01 10.74 8.32; H12 13.11 11.16 9.80; H13 14.84 10.70 9.90; S14 8.21 10.19 6.97; C15 8.77 11.90 6.89; C16 7.00 10.30 8.31; H17 9.14 12.22 7.86; H18 9.59 11.92 6.16; H19 7.96 12.54 6.55; H20 6.17 10.93 8.00; H21 7.47 10.70 9.21; H22 6.64 9.30 8.50"}, {"state": "LaCl₃", "formula": "LaCl₃", "bonded_neighbours_Å": {"La1": "Cl3 2.58, Cl4 2.58, Cl2 2.58"}, "bader_charges_e": {"La1": 2.07, "Cl4": -0.69}}]}, "run_times": ["r²SCAN+rVV10 relaxation in our DFT code, with the learned potential PET-MAD choosing the steps, 12 runs (92 to 105 atoms): 38 to 290 s each on 16 vCPUs (AMD EPYC, Intel Xeon).", "r²SCAN+rVV10 single point in our DFT code, with a search for lower electronic states, 12 runs (92 to 105 atoms): 76 to 189 s each on 16 vCPUs (AMD EPYC, Intel Xeon).", "search for low forms with the learned potential PET-MAD and D3(BJ), 6 runs (92 to 105 atoms): 737 to 2,035 s each on 16 vCPUs (AMD EPYC, Intel Xeon).", "search for low forms with the learned potential PET-MAD and D3(BJ) (96 atoms): 1,406 s on 32 vCPUs (AMD EPYC).", "rev-vdW-DF2 single point in our DFT code, with a search for lower electronic states, 4 runs (92 to 105 atoms): 58 to 144 s each on 16 vCPUs (AMD EPYC, Intel Xeon).", "RPBE single point in our DFT code, with a search for lower electronic states, 4 runs (92 to 105 atoms): 40 to 123 s each on 16 vCPUs (AMD EPYC, Intel Xeon).", "HSE06-D3(BJ) single point in our DFT code, with a search for lower electronic states, 3 runs (92 to 96 atoms): 18 to 22 s each on one H200.", "ωB97M-V single point in our DFT code, with a search for lower electronic states, 2 runs (96 to 105 atoms): 46 to 57 s each on one H100.", "HSE06-D3(BJ) single point in our DFT code, with a search for lower electronic states (105 atoms): 20 s on one H100.", "search for a molecule's low forms with the learned potential OrbMol-v2, 3 runs (4 to 22 atoms): 12 to 55 s each on 8 vCPUs (AMD EPYC, Intel Xeon).", "r²SCAN+rVV10 relaxation of a molecule in our DFT code, with the learned potential OrbMol-v2 choosing the steps, 4 runs (4 to 22 atoms): 17 to 69 s each on 16 vCPUs (AMD EPYC, Intel Xeon).", "r²SCAN+rVV10 single point of a molecule in our DFT code, with a search for lower electronic states, 2 runs (4 to 9 atoms): 38 to 41 s each on 8 vCPUs (AMD EPYC).", "rev-vdW-DF2 single point of a molecule in our DFT code, with a search for lower electronic states, 2 runs (4 to 9 atoms): 22 to 26 s each on 8 vCPUs (AMD EPYC).", "RPBE single point of a molecule in our DFT code, with a search for lower electronic states, 2 runs (4 to 9 atoms): 12 to 13 s each on 8 vCPUs (AMD EPYC).", "HSE06-D3(BJ) single point of a molecule in our DFT code, with a search for lower electronic states, 2 runs (4 to 9 atoms): 29 to 31 s each on 8 vCPUs (AMD EPYC).", "ωB97M-V single point of a molecule in our DFT code, with a search for lower electronic states, 2 runs (4 to 9 atoms): 78 to 81 s each on 8 vCPUs (AMD EPYC).", "ωB97M-V single point in our DFT code, with a search for lower electronic states, 2 runs (92 atoms): 45 to 48 s each on one H200.", "r²SCAN+rVV10 single point of a molecule in our DFT code, with a search for lower electronic states, 2 runs (22 atoms): 53 to 84 s each on 16 vCPUs (AMD EPYC, Intel Xeon).", "rev-vdW-DF2 single point of a molecule in our DFT code, with a search for lower electronic states (22 atoms): 44 s on 16 vCPUs (AMD EPYC).", "RPBE single point of a molecule in our DFT code, with a search for lower electronic states (22 atoms): 37 s on 16 vCPUs (Intel Xeon).", "HSE06-D3(BJ) single point of a molecule in our DFT code, with a search for lower electronic states (22 atoms): 14 s on one H100.", "ωB97M-V single point of a molecule in our DFT code, with a search for lower electronic states (22 atoms): 29 s on one H100.", "r²SCAN+rVV10 single point of the bulk crystal in our DFT code, with a search for lower electronic states (8 atoms): 7 s on 16 vCPUs (AMD EPYC).", "rev-vdW-DF2 single point of the bulk crystal in our DFT code, with a search for lower electronic states (8 atoms): 5 s on 16 vCPUs (AMD EPYC).", "RPBE single point of the bulk crystal in our DFT code, with a search for lower electronic states (8 atoms): 5 s on 16 vCPUs (AMD EPYC).", "HSE06-D3(BJ) single point of the bulk crystal in our DFT code, with a search for lower electronic states (8 atoms): 97 s on 16 vCPUs (AMD EPYC).", "ωB97M-V single point of the bulk crystal in our DFT code, with a search for lower electronic states (8 atoms): 18 s on one H200."]}